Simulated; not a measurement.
{"formula": "SrWO4", "space_group": "P4/nbm", "property": "Raman spectrum", "method": {"name": "harmonic modes at Γ, from force constants, Born charges and Raman tensors by perturbation theory in r²SCAN, with Placzek's formula for a powder's areas at 532 nm and 300 K, off resonance", "program": "The DFT code, with our own scripts for the modes, their symmetries and their areas", "known_error": "In our tests on 40 insulators, half of 110 measured Raman lines were met within 1.4%, and nine in ten within 7%; the line of largest area was the one that is measured strongest in 8 of 10 crystals (whose spectra we took from memory), and no efficiency was set against a measured one."}, "notes": ["Strongest means of largest area. Widths aren't calculated, and a narrow line may stand taller.", "Only a few kinds of bond are examined in naming a mode's motion, so it may also stretch others.", "The values leave out spin–orbit coupling.", "The remaining notes are on the crystal's structure and ground state.", "In a wide-gap oxide of Ti, V, Nb, Ta, Mo or W, the gap in r²SCAN is typically 0 to 15% below the measured edge of absorption, by our tests."], "caution": "Some of these results are doubtful; see the notes after them.", "structure": {"origin_choice": 2, "cell": {"a": 5.864, "c": 5.079}, "sites": [["Sr", "2a", 0.25, 0.25, 0], ["W", "2d", 0.75, 0.25, 0.5], ["O", "8m", 0.0825, 0.9175, 0.2777]], "relaxed_in": "r²SCAN", "starting_structure": "a guess, made by putting other elements into another crystal's structure, and relaxing or resizing it with learned potentials"}, "values": {"lines_allowed_by_symmetry": 11, "strongest_line_cm-1": 908, "strongest_line_percent_of_area": 48, "strongest_line_efficiency_1e-9_per_cm_per_sr": 310, "total_efficiency_1e-9_per_cm_per_sr": 640, "lines": [{"frequency_cm-1": 57, "symmetry": "Eg", "area_percent_of_strongest": "<1", "kinetic_energy_and_motion": "W 81%; shifts WO₄ groups"}, {"frequency_cm-1": 146, "symmetry": "B2g", "area_percent_of_strongest": 5, "kinetic_energy_and_motion": "W 85%; shifts WO₄ groups"}, {"frequency_cm-1": 151, "symmetry": "Eg", "area_percent_of_strongest": "<1", "kinetic_energy_and_motion": "Sr 93%"}, {"frequency_cm-1": 260, "symmetry": "Eg", "area_percent_of_strongest": 16, "kinetic_energy_and_motion": "O 98%; turns WO₄ groups"}, {"frequency_cm-1": 312, "symmetry": "B1g", "area_percent_of_strongest": 49, "kinetic_energy_and_motion": "O 100%; bends WO₄ groups"}, {"frequency_cm-1": 370, "symmetry": "Eg", "area_percent_of_strongest": 5, "kinetic_energy_and_motion": "O 98%; bends WO₄ groups"}, {"frequency_cm-1": 423, "symmetry": "B2g", "area_percent_of_strongest": "<1", "kinetic_energy_and_motion": "O 96%; bends WO₄ groups"}, {"frequency_cm-1": 436, "symmetry": "A1g", "area_percent_of_strongest": 14, "kinetic_energy_and_motion": "O 100%; bends WO₄ groups"}, {"frequency_cm-1": 778, "symmetry": "B2g", "area_percent_of_strongest": 6, "kinetic_energy_and_motion": "O 89%; stretches W–O antisymmetrically"}, {"frequency_cm-1": 813, "symmetry": "Eg", "area_percent_of_strongest": 11, "kinetic_energy_and_motion": "O 86%; stretches W–O antisymmetrically"}, {"frequency_cm-1": 908, "symmetry": "A1g", "area_percent_of_strongest": 100, "kinetic_energy_and_motion": "O 100%; stretches W–O symmetrically"}], "optical_modes_by_where_symmetry_allows_them": {"Raman": "2A1g + B1g + 3B2g + 5Eg", "infrared": "3A2u + 4Eu", "neither Raman nor infrared": "A1u + 2A2g + 2B1u + B2u"}, "mean_electronic_permittivity": 3.42}, "ground_state": {"method": "r²SCAN", "program": "dft", "energy_above_hull_meV_per_atom": 46, "magnetic_order": "none"}, "notes_on_the_results": {"notes": ["In the vibration at 908 cm⁻¹, with the largest move of an atom taken as 0.1 Å, the first-order changes of length include +0.10 Å for W–O (1.79 Å long) and −0.06 Å for Sr–O (2.60 Å long).", "Its harmonic spectrum, by frozen waves, has a mode of 30i cm⁻¹ at A, so the crystal may distort at 0 K, and all of this is for the undistorted structure.", "The remaining notes are on the crystal's structure and ground state.", "The crystal's relaxation began in space group P2/c with 12 atoms in the primitive cell, and ended within 0.03 Å of the higher symmetry of space group P4/nbm.", "The crystal lies 46 meV per atom above another structure of this formula, one from the Materials Project in space group I4_1/a."]}, "run_times": {"this_property": ["r²SCAN DFPT Γ-point phonons, permittivity and Born charges with their ground state (12 atoms, 48 k-points, further k-points of its own for the field's response): 15 s on 16 vCPUs (AMD EPYC).", "r²SCAN DFPT Raman tensors and χ⁽²⁾ with their ground state (12 atoms, 3×3×3 k-mesh, 4×4×4 k-mesh for the density and further k-points of its own for the field's response): 49 s on 16 vCPUs (Intel Xeon).", "Together these used 17 vCPU-minutes."]}}